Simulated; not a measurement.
{"formula": "Zn2SiO4", "space_group": "Imma", "property": "lattice thermal conductivity", "of": {"temperature_K": 300}, "method": {"name": "the phonons' Boltzmann equation with three-phonon, four-phonon and isotope scattering, and wave-like tunnelling between branches, on forces from r²SCAN", "program": "The DFT code, phono3py 4.13 and FourPhonon 1.3, with our own scripts for the force constants", "known_error": "In our test of r²SCAN near 300 K on 44 crystals that are bonded in three dimensions, it lay typically 13% above single crystals' measured values and 50% above polycrystals', and one in ten was off by a factor of 2."}, "notes": ["The conductivity is a mean over directions, for the perfect lattice as it is at 0 K, whether or not that survives to this temperature.", "The force constants were fitted to the forces in 50 randomly displaced supercells, with Born charges found by perturbation theory with r²SCAN.", "The strongest bonds set the cubic forces' share, which says little of a loosely held atom.", "The carriers' medians are weighted by the heat that each mode carries, and that of the free path needn't be the product of the other two. These medians follow whichever modes still carry the heat, so more scattering can raise them.", "Branches are counted from the lowest at each wavevector.", "The phonons' mesh has 210 wavevectors, and a listed mode's share of the heat is that of all its equivalent wavevectors together. The modes nearest Γ also stand for the longer waves that the mesh misses, so their shares, and those of the lowest frequencies, depend on the mesh.", "Tunnelling between branches is in the conductivity, and is left out of the shares of the heat and of the medians.", "The grains' walls are taken to scatter every phonon. The values by axis within one grain have the bulk crystal's tunnelling.", "An element's sites are numbered in the order in which the structure lists them.", "Wavevectors q are in the reciprocal axes of the conventional cell.", "The remaining notes are on the crystal's structure and ground state.", "A real form can lie above another if it is made at high pressure or temperature. DFT can also misrank two forms, as r²SCAN puts rutile above anatase, and hcp Co above bcc.", "The gap in r²SCAN is typically 20 to 30% too narrow, by our tests."], "caution": "The crystal's structure or ground state is in some doubt; see the notes after the results.", "structure": {"cell": {"a": 5.736, "b": 11.498, "c": 8.389}, "sites": [["Zn", "4a", 0, 0, 0], ["Zn", "4e", 0, 0.25, 0.0303], ["Zn", "8g", 0.25, 0.6258, 0.25], ["Si", "8h", 0, 0.1208, 0.3828], ["O", "4e", 0, 0.25, 0.285], ["O", "4e", 0, 0.25, 0.7852], ["O", "8h", 0, 0.012, 0.2571], ["O", "16j", 0.2367, 0.123, 0.4916]], "relaxed_in": "r²SCAN", "starting_structure": "a measured one from the Crystallography Open Database"}, "values": {"conductivity_W_per_m_K": 4.9, "conductivity_by_axis_W_per_m_K": {"a": 6.0, "b": 4.7, "c": 4.0}, "isotopically_pure_conductivity_W_per_m_K": 4.9, "conductivity_in_100_nm_grains_W_per_m_K": 3.4, "conductivity_by_axis_within_one_100_nm_grain_W_per_m_K": {"a": 4.2, "b": 3.5, "c": 2.6}, "frequency_below_which_heat_is_carried_in_100_nm_grains_cm-1": {"50%": 81, "90%": 290}, "percent_of_heat_by_the_lowest_three_branches_in_100_nm_grains": 61, "lattice_thermal_diffusivity_mm2_per_s": 1.6, "isochoric_heat_capacity_MJ_per_m3_K": 3.03, "heat_carriers": {"median_free_path_nm": 41, "median_speed_km_per_s": 3.7, "median_lifetime_ps": 9.5, "percent_of_heat_capacity_that_carries_half_the_heat": 0.33}, "frequency_below_which_heat_is_carried_cm-1": {"50%": 65, "90%": 204}, "percent_of_heat_by_frequency_cm-1": {"0 to 50": 27, "50 to 100": 49, "100 to 150": 9, "150 to 200": 5, "200 to 250": 2, "250 to 300": 2, "300 to 350": 1, "over 350": 5}, "percent_of_heat_by_branch": {"1": 21, "2": 36, "3": 17, "4": 2, "5": 1, "6": 2, "7 to 84": 21}, "modes_that_carry_the_most_heat": [{"branch": 2, "at": "q = (1/7, 1/3, 1/5)", "equivalent_wavevectors": 8, "frequency_cm-1": 64, "speed_km_per_s": 3.9, "lifetime_ps": 19, "percent_of_heat": 5.9}, {"branch": 3, "at": "q = (1/7, 0, 0)", "equivalent_wavevectors": 2, "frequency_cm-1": 65, "speed_km_per_s": 7.6, "lifetime_ps": 17, "percent_of_heat": 5.8}, {"branch": 3, "at": "q = (0, 1/3, 0)", "equivalent_wavevectors": 2, "frequency_cm-1": 76, "speed_km_per_s": 7.3, "lifetime_ps": 13, "percent_of_heat": 5.2}, {"branch": 2, "at": "q = (1/7, 0, 0)", "equivalent_wavevectors": 2, "frequency_cm-1": 34, "speed_km_per_s": 4.0, "lifetime_ps": 50, "percent_of_heat": 5.0}, {"branch": 2, "at": "q = (0, 0, 1/5)", "equivalent_wavevectors": 2, "frequency_cm-1": 32, "speed_km_per_s": 3.9, "lifetime_ps": 54, "percent_of_heat": 4.7}, {"branch": 2, "at": "q = (1/7, 1/3, 0)", "equivalent_wavevectors": 4, "frequency_cm-1": 56, "speed_km_per_s": 4.2, "lifetime_ps": 21, "percent_of_heat": 4.2}, {"branch": 1, "at": "q = (0, 0, 1/5)", "equivalent_wavevectors": 2, "frequency_cm-1": 30, "speed_km_per_s": 3.7, "lifetime_ps": 52, "percent_of_heat": 3.9}, {"branch": 1, "at": "q = (1/7, 1/3, 0)", "equivalent_wavevectors": 4, "frequency_cm-1": 49, "speed_km_per_s": 3.6, "lifetime_ps": 23, "percent_of_heat": 3.4}], "heat_capacity_weighted_anharmonic_linewidth_percent_of_frequency": 2.9, "cubic_forces_at_classical_thermal_displacements_percent_of_harmonic": 14, "four_phonon_percent_of_heat_carrying_phonons_scattering": 10, "tunnelling_percent_of_conductivity": 16}, "ground_state": {"method": "r²SCAN", "program": "dft", "energy_above_hull_meV_per_atom": 83, "magnetic_order": "none"}, "notes_on_the_results": {"notes": ["The conductivity would be 12% higher without four-phonon scattering, and unchanged in the relaxation-time approximation.", "Our own correction for the longest sound waves, which phono3py's mesh samples poorly, gives 18% of the conductivity.", "Tunnelling isn't calculated again for the mean values without four-phonon scattering, with one isotope of each element and in grains, but is held at 0.78 W/(m K).", "By the fitted force constants, the lowest optical mode at Γ is 85 cm⁻¹, with 96% of its kinetic energy on Zn (77% on Zn3); and the lowest mode of the waves that double the cell, at q = (0, 1/2, 1/2), is 78 cm⁻¹, moving the atoms mostly along a, with 88% of its kinetic energy on Zn (86% on Zn3).", "A separate calculation of its harmonic spectrum, by frozen waves, found no imaginary mode at its own wavevectors.", "The remaining notes are on the crystal's structure and ground state.", "The crystal lies 83 meV per atom above another structure of this formula, a measured one (COD 9007627) in space group R-3."]}, "run_times": {"this_property": ["Drawing of randomly displaced supercells: 2 s on 4 vCPUs (AMD EPYC).", "r²SCAN single point, 54 runs: from 10 s (84 atoms, 6 k-points) to 35 s (140 atoms, 6 k-points) on 16 vCPUs (AMD EPYC), summing to 19 min.", "r²SCAN DFPT permittivity and Born charges with their ground state (28 atoms, 32 k-points, further k-points of its own for the field's response): 26 s on 16 vCPUs (AMD EPYC).", "phono3py and FourPhonon, phonon Boltzmann transport with three-phonon scattering and randomly sampled four-phonon processes, after a fit of force constants to given forces (28 atoms, 210 three-phonon q-points): 5.6 min on 16 vCPUs (AMD EPYC).", "Together these used 6.6 vCPU-hours."]}}